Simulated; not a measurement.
{"material": "amorphous Sb₃₂As₂₅Te₄₃", "family": "selector and phase-change alloys", "design": {"base": "Te", "second": "Sb", "second_percent": 32, "third": "As", "third_percent": 25, "fourth": null, "fourth_percent": 0}, "nominal_atomic_percent": {"As": 25.0, "Sb": 32.0, "Te": 43.0}, "method": "One cell of this glass, which learned potentials quenched from the melt and DFT then relaxed. One cell's values scatter about the glass's. The melts were cooled under a load, which was chosen to bring six trial glasses near their measured densities. So fast a quench leaves more disorder than a real glass has, and the composition may really crystallise or unmix. VASP then calculated the cells in r²SCAN+rVV10 at one k-point, without spin. A cell counts as relaxed if no force is over 0.15 eV/Å. A learned potential proposes how the ions follow a strain or a field, and directions in which it slides are pinned. That can leave one cell's modulus a fifth too high. The moduli are Voigt's averages, an upper bound. Neighbours are counted within 0.4 Å of the sum of their covalent radii but not across four-membered rings, and their means are over the atoms. The mean bond length averages each kind of bond's median. The formation energy is from the elements' crystals and molecules, whose runs had their own cutoff and k-meshes, with no correction. The electrons' responses are plain r²SCAN's. The spectrum is of independent electrons on a finer mesh, with the empty bands raised by HSE06's shift. Tauc's line is fitted where α is 100,000 to 400,000 per cm. The index is at 1550 nm, from that spectrum alone. The index leaves out the defects' absorption, below the Tauc gap or under 0.25 eV in r²SCAN. A nearly gapless cell's index can be a fifth from the others'.", "check_against_measurements": {"summary": "Against measurements on chalcogenide films and glasses, this method's mean error, and its root-mean-square error in a change, were: density 3% low and 4% (32 cases, and 1 with no value); Young's modulus 14% low and 20% (32 cases); index 7% high and 11% (18 cases); dielectric constant κ 4% high and 24% (8 cases, and 2 with no value); Tauc gap 22% low and 29% (27 cases). Over amorphous materials of all sorts, they were 1% high and 2% for 50 bond lengths, and 1% high and 13% for 53 coordination numbers. Between like materials the Tauc gap did no better than predicting no change. There were too few cases to judge dielectric constant κ. No formation energy or thermal conductivity was compared.", "properties": {"density": {"bar": "met", "least_change_taken_as_resolved": "10%"}, "Young's modulus": {"bar": "missed, with an error in a change of 20%, against a bar of 13% and 44% for predicting no change", "least_change_taken_as_resolved": "22%"}, "refractive index": {"bar": "missed, with an error in a change of 11%, against a bar of 3.5% and 22% for predicting no change", "least_change_taken_as_resolved": "13%"}, "mean bond length": {"bar": "missed, with an error in a change of 2.7% among films, against a bar of 2% and 22% for predicting no change", "least_change_taken_as_resolved": "4%"}, "mean coordination number": {"bar": "missed, with an error in a change of 13% (15% among films), against a bar of 10% and 69% for predicting no change", "least_change_taken_as_resolved": "17%"}}, "failed": {"Tauc gap, between like materials": "an error in a change of 29%, against a bar of 9% and 24% for predicting no change"}}, "atoms_in_the_cell": {"As": 25, "Sb": 33, "Te": 44}, "density_g_per_cm3": 5.698, "youngs_modulus_gpa": 25.035, "mean_coordination": 2.706, "mean_bond_length_angstrom": 2.778, "formation_energy_ev_per_atom": 0.06, "refractive_index": 4.969, "tauc_gap_ev": 0.593, "bulk_modulus_gpa": 18.889, "shear_modulus_gpa": 9.786, "hse06_gap_between_levels_at_gamma_ev": 0.307, "failures": ["It gave no response to a field. Its gap in r²SCAN is under 0.25 eV, which is too narrow for a finite field."], "structure_from_the_learned_potential": {"cubic_cell_side_angstrom": 14.773, "positions_angstrom": {"As": [[11.811, 6.174, 2.9], [2.093, 0.139, 10.019], [9.94, 7.214, 1.617], [5.096, 7.484, 6.827], [8.162, 6.02, 9.256], [4.022, 4.744, 3.519], [11.468, 1.686, 0.16], [11.48, 10.385, 6.687], [2.079, 11.241, 11.753], [11.326, 0.028, 1.951], [13.634, 6.293, 12.449], [7.764, 10.131, 7.785], [11.24, 7.383, 14.311], [10.346, 14.18, 7.015], [9.754, 2.732, 8.902], [2.801, 13.57, 12.05], [14.245, 0.762, 12.601], [4.216, 14.419, 6.754], [1.162, 14.175, 13.783], [12.173, 5.09, 14.07], [13.2, 6.612, 0.92], [2.578, 5.171, 5.472], [10.049, 4.991, 7.97], [2.493, 7.924, 2.803], [11.476, 1.632, 7.512]], "Sb": [[0.523, 9.558, 1.982], [3.774, 5.428, 7.958], [5.786, 12.122, 6.75], [9.852, 8.48, 7.773], [9.345, 10.867, 13.141], [2.241, 13.089, 3.877], [2.948, 8.994, 6.869], [4.292, 0.458, 1.237], [13.445, 13.226, 1.626], [1.526, 14.668, 6.256], [11.897, 1.729, 3.923], [8.697, 4.694, 5.647], [0.265, 11.609, 13.709], [12.157, 13.991, 13.286], [5.948, 8.668, 9.109], [5.782, 1.203, 5.181], [9.518, 6.659, 11.521], [12.468, 11.952, 4.13], [8.477, 1.049, 13.785], [11.224, 2.809, 11.155], [0.606, 3.272, 5.409], [4.301, 11.115, 9.093], [6.866, 10.014, 1.597], [8.628, 11.798, 9.706], [14.627, 4.31, 9.013], [3.602, 9.933, 13.526], [5.316, 3.557, 13.625], [5.146, 13.404, 13.867], [2.937, 6.544, 12.106], [8.351, 14.461, 2.709], [7.175, 3.605, 10.075], [2.204, 5.457, 1.57], [9.552, 9.805, 2.731]], "Te": [[6.147, 0.725, 12.228], [1.261, 7.388, 5.049], [1.127, 12.991, 8.487], [4.417, 4.159, 10.873], [4.638, 6.308, 14.406], [13.262, 1.44, 9.458], [8.612, 3.807, 12.725], [1.238, 8.355, 13.737], [14.6, 4.371, 2.821], [2.843, 2.414, 14.395], [0.881, 4.551, 12.392], [1.478, 6.901, 8.933], [7.868, 5.632, 1.685], [2.942, 11.393, 1.102], [1.981, 2.69, 8.112], [8.731, 7.569, 5.342], [14.022, 2.384, 14.705], [9.322, 1.475, 5.156], [11.176, 10.714, 0.568], [4.356, 10.492, 4.86], [7.872, 12.969, 0.228], [6.145, 11.494, 11.196], [13.435, 8.749, 7.38], [0.569, 0.29, 2.592], [7.913, 14.252, 8.316], [11.59, 12.206, 8.542], [4.639, 0.375, 9.197], [6.575, 2.13, 1.403], [12.997, 11.786, 11.737], [9.372, 12.31, 4.327], [10.392, 3.477, 1.764], [12.787, 8.55, 3.692], [14.425, 9.623, 9.798], [5.775, 13.535, 3.519], [7.605, 8.813, 13.925], [13.341, 4.86, 6.527], [0.507, 10.983, 4.595], [3.395, 2.213, 3.937], [6.319, 3.771, 6.979], [10.108, 14.76, 11.478], [13.037, 14.322, 5.615], [6.197, 7.543, 2.882], [12.055, 5.719, 10.369], [10.435, 9.267, 10.933]]}}, "structure_relaxed_by_dft": {"cubic_cell_side_angstrom": 14.967, "positions_angstrom": {"As": [[11.934, 6.377, 2.87], [2.327, 0.382, 10.179], [10.06, 7.311, 1.518], [5.029, 7.655, 6.834], [8.345, 6.044, 9.346], [4.065, 4.886, 3.811], [11.657, 1.644, 0.307], [11.673, 10.444, 6.765], [2.159, 11.512, 11.953], [11.443, 14.917, 2.066], [13.758, 6.293, 12.652], [7.805, 10.291, 7.754], [11.387, 7.357, 14.412], [10.471, 14.243, 7.196], [9.835, 2.651, 8.976], [2.908, 13.86, 12.243], [14.478, 0.877, 12.85], [4.192, 14.649, 6.806], [1.242, 14.44, 13.95], [12.347, 5.054, 14.316], [13.36, 6.697, 0.863], [2.487, 5.27, 5.67], [10.196, 4.933, 8.074], [2.555, 8.064, 2.993], [11.601, 1.524, 7.614]], "Sb": [[0.641, 9.684, 1.964], [3.77, 5.613, 8.093], [5.744, 12.373, 6.792], [9.897, 8.621, 7.801], [9.487, 10.956, 13.288], [2.154, 13.166, 4.048], [2.838, 9.131, 7.005], [4.38, 0.518, 1.156], [13.503, 13.294, 1.637], [1.386, 14.872, 6.348], [12.149, 1.635, 4.024], [8.774, 4.65, 5.789], [0.297, 11.881, 13.863], [12.397, 14.234, 13.47], [5.953, 8.871, 9.095], [5.739, 1.249, 5.219], [9.772, 6.69, 11.59], [12.554, 12.032, 4.22], [8.583, 1.087, 13.943], [11.31, 2.731, 11.243], [0.584, 3.29, 5.383], [4.25, 11.256, 9.093], [6.952, 10.122, 1.489], [8.633, 11.869, 9.787], [14.693, 4.005, 9.111], [3.576, 10.094, 13.74], [5.398, 3.823, 13.781], [5.247, 13.63, 13.993], [2.863, 6.721, 12.203], [8.413, 14.621, 2.749], [7.252, 3.666, 10.15], [2.335, 5.581, 1.783], [9.633, 9.905, 2.679]], "Te": [[6.285, 0.761, 12.394], [1.164, 7.517, 5.166], [1.242, 13.368, 8.752], [4.533, 4.304, 11.029], [4.636, 6.515, 14.521], [13.453, 1.377, 9.615], [8.778, 3.785, 12.832], [1.169, 8.577, 13.806], [14.832, 4.601, 2.921], [3.016, 2.542, 14.597], [0.861, 4.668, 12.525], [1.585, 7.144, 9.113], [8.064, 5.649, 1.705], [2.977, 11.497, 1.176], [2.037, 2.704, 8.186], [8.94, 7.516, 5.403], [14.198, 2.31, 0.134], [9.625, 1.463, 5.34], [11.295, 10.789, 0.54], [4.423, 10.643, 4.952], [7.98, 13.171, 0.268], [6.074, 11.757, 11.162], [13.549, 8.789, 7.711], [0.52, 0.13, 2.575], [8.18, 14.477, 8.584], [11.661, 12.212, 8.697], [4.795, 0.438, 9.212], [6.762, 2.067, 1.381], [13.258, 12.019, 11.875], [9.478, 12.342, 4.35], [10.756, 3.522, 1.96], [12.98, 8.714, 3.706], [14.764, 10.227, 9.693], [5.846, 13.736, 3.653], [7.679, 8.94, 14.007], [13.485, 4.752, 6.645], [0.431, 11.019, 4.612], [3.416, 2.321, 3.914], [6.389, 3.824, 7.154], [10.323, 14.906, 11.61], [13.259, 14.317, 5.788], [6.332, 7.619, 2.753], [12.27, 5.754, 10.472], [10.582, 9.355, 11.111]]}}, "run_times": ["melt and quench on a learned NEP in LAMMPS, and an anneal on PET-MAD-S 1.6, 6 runs (98 to 102 atoms): 696 to 871 s each on 4 vCPUs (Intel Xeon).", "r²SCAN+rVV10 relaxation in VASP, 6 runs (98 to 102 atoms): 811 to 1,657 s each on 16 vCPUs (AMD EPYC, Intel Xeon).", "r²SCAN response to a field in VASP, 3 runs (98 to 102 atoms): 1,653 to 4,015 s each on 16 vCPUs (AMD EPYC, Intel Xeon).", "r²SCAN+rVV10 force constants in VASP, 3 runs (98 to 102 atoms): 369 to 1,013 s each on 16 vCPUs (AMD EPYC, Intel Xeon).", "r²SCAN+rVV10 elastic constants in VASP, 6 runs (98 to 102 atoms): 819 to 1,626 s each on 16 vCPUs (AMD EPYC, Intel Xeon).", "HSE06 levels in VASP, 4 runs (98 to 102 atoms): 154 to 227 s each on 16 vCPUs (AMD EPYC, Intel Xeon).", "r²SCAN optical spectrum in VASP, 4 runs (98 to 102 atoms): 540 to 665 s each on 16 vCPUs (AMD EPYC, Intel Xeon).", "r²SCAN response to a field in VASP, with no result: 74 s on 16 vCPUs (AMD EPYC)."]}